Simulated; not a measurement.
{"formula": "KC3O4N3", "space_group": "C2/m", "property": "doping limits", "method": {"name": "r²SCAN supercells of the charged native defects, at one k-point, corrected for their size, and set against HSE06's band edges", "program": "VASP 6.6.1, with our DFT code for the band edges and the permittivity, and pydefect 0.10.1 for the correction", "known_error": "Where two crystals' limits differed by 0.75 eV or more, the one with the lower value had reached the higher measured carrier density in 26 of 26 p-type pairs, mostly against three oxides, and 36 of 47 n-type ones, and in wide gaps the limits can be too hopeful by 0.7 eV or more."}, "notes": ["A limit is the Fermi level at which the first of these native defects costs nothing, and says nothing of whether a dopant dissolves or is shallow.", "The remaining notes are on the crystal's structure and ground state.", "The gap in r²SCAN is typically 20 to 30% too narrow, by our tests."], "structure": {"cell": {"a": 11.751, "b": 9.658, "c": 5.267, "beta": 112.05}, "sites": [["K", "4i", 0.1654, 0, 0.3703], ["C", "4g", 0, 0.4262, 0], ["C", "8j", 0.081, 0.3893, 0.8661], ["O", "8j", 0.0534, 0.1553, 0.8117], ["O", "8j", 0.1917, 0.2518, 0.6901], ["N", "4i", 0.3708, 0, 0.2082], ["N", "8j", 0.1105, 0.2586, 0.7871]], "relaxed_in": "r²SCAN", "starting_structure": "a measured one from the Crystallography Open Database"}, "values": {"host_band_gap_eV": 1.61, "p_type_limit_above_valence_band_eV": null, "n_type_limit_below_conduction_band_eV": 2.55, "growth_for_these_limits": "the only one that competing phases leave"}, "ground_state": {"method": "r²SCAN", "program": "our DFT code", "energy_above_hull_meV_per_atom": 700, "magnetic_order": "none"}, "notes_on_the_results": {"notes": ["The limits are from vacancies of K, C, O and N; interstitial K, C, O and N; the antisites K on C, K on O, K on N, C on K, C on O, C on N, O on K, O on C, O on N, N on K, N on C and N on O. Net charges are in brackets, with any spin. The elements' usual charges are no guide here, so each is taken with its electrons paired at growing charges of both signs, up to one that is too great for it, and beyond 4 only as far as its ions' full charges lead. One that involves only K keeps its usual charge, though. Unpaired electrons are tried where one of those states has a level for them. A listed state needn't be the defect's stable one anywhere in the gap, and at a high charge may include carriers that the host traps beside it. A defect that rebuilds its bonds in a way that wasn't calculated may cost less, which would make a limit too hopeful. The supercell has 66 atoms, and its images lie 9.7 Å apart. There, at one mean-value k-point, away from Γ, VASP relaxed 268 defect structures with PBEsol, and then, with r²SCAN, each defect's best at each charge that it held. A relaxation stops, often at its first step in the second functional, once it is predicted to gain under 4 meV more in the first or 8 meV in the second, and that gain is counted. One that runs out of steps may have up to 50 meV left. The size correction (after Kumagai and Oba) uses a static permittivity of 4.1 to 9.9 by axis.", "Aligned by the mean electrostatic potential, HSE06's valence-band top lies 0.18 eV below r²SCAN's, and its conduction-band bottom 0.31 eV above r²SCAN's, whose gap is 1.12 eV with the supercell's settings. The chemical potentials are bounded by the crystal's competing phases, calculated in our DFT code with r²SCAN at 0 K, and by N₂ and O₂ at 1000 K and 1 bar, with free energies from CODATA and the NIST-JANAF tables. Any lower form of its own formula is ignored. These energies put the crystal 696 meV per atom above its competing phases of other formulas, so it is taken as level with them, which narrows the chemical potentials' range or fixes them. No growth is in equilibrium with so unstable a crystal. Its own atoms' chemical potentials are on average 0.70 eV higher than those that are used, and one element's may be many times that, which could shift a limit either way.", "p-type limit: not settled, since the whole cell rearranged around one form of K on O (+), which might pin first. The structures that did settle put it at 0.75 eV or more, counted from the valence-band top into the gap. With the Fermi level at that value, C on N (+) costs nothing. This is with chemical potentials, counted from the elements at 0 K, of −2.84 eV for K, 0.00 eV for C, −2.05 eV for O and 0.00 eV for N, in equilibrium with elemental C, solid CO₂ from the Materials Project and solid K₂C₂O₅ from our own calculations. By these energies the crystal can't form from N₂ and O₂ at 1000 K and 1 bar (−1.03 eV for N and −1.10 eV for O).", "In that growth, with the Fermi level at the valence-band top, the formation energies, in the order in which the donors would pin it, are −0.75 eV for C on N (+), −0.67 eV for the O vacancy (+, spin 1/2), −0.39 eV for N on C (+), 0.04 eV for K on O (+), 0.24 eV for the O vacancy (2+), 0.42 eV for interstitial K (+), 1.14 eV for interstitial C (2+), 0.60 eV for interstitial C (+, spin 1/2), 0.63 eV for O on N (+), 0.91 eV for the N vacancy (+), 1.16 eV for interstitial N (+), 2.84 eV for C on O (2+), 3.00 eV for O on C (2+), 3.76 eV for K on N (2+), 2.39 eV for O on C (+, spin 1/2), 4.84 eV for the C vacancy (2+), 3.27 eV for K on N (+, spin 1/2), 3.50 eV for C on O (+, spin 1/2), 3.90 eV for the C vacancy (+, spin 1/2) and 7.10 eV for O on K (+). Where a defect costs more at a greater charge, by these energies it never takes that charge with the Fermi level in the gap. For a lower form of the C vacancy (2+), a lower form of interstitial C (2+), interstitial C (4+), interstitial O (2+), K on C (+), K on C (3+), K on C (5+), K on O (2+), a lower form of K on N (2+), C on K (+), C on K (3+) and N on O (+) there is only a rough estimate from PBEsol, by which each would pin the Fermi level later. C on N (+) has 2 O at 1.26 Å and 1 C at 1.50 Å, where N had 2 O at 1.24 Å and 1 C at 1.41 Å.", "n-type limit: 2.55 eV, counted from the conduction-band bottom into the gap. With the Fermi level there, C on N (−) costs nothing. This is in the same growth.", "In that growth, with the Fermi level at the conduction-band bottom, the formation energies, in the order in which the acceptors would pin it, are −2.55 eV for C on N (−), 0.53 eV for the N vacancy (−), 0.87 eV for C on O (−, spin 1/2), 0.89 eV for O on N (−), 0.97 eV for N on O (−), 0.98 eV for the K vacancy (−), 1.97 eV for C on O (2−), 1.00 eV for N on C (−), 1.58 eV for interstitial N (−), 5.24 eV for N on K (2−), 2.74 eV for O on C (−, spin 1/2), 3.34 eV for O on K (−) and 3.87 eV for N on K (−, spin 1/2). Where a defect costs more at a greater charge, by these energies it never takes that charge with the Fermi level in the gap. For the C vacancy (2−), interstitial O (2−), K on C (−) and a lower form of N on K (2−) there is only a rough estimate from PBEsol, by which each would pin the Fermi level later. C on N (−) has 2 O at 1.26 Å and 1 C at 1.50 Å, where N had 2 O at 1.24 Å and 1 C at 1.41 Å.", "The C vacancy (4+), the C vacancy (3+), the O vacancy (4+), the O vacancy (3+), the N vacancy (3+), the N vacancy (2+), interstitial O (4+), interstitial O (3+), interstitial N (3+), interstitial N (2+), K on O (3+), K on N (4+), C on O (4+), C on O (3+), C on N (3+), C on N (2+), O on K (3+), O on K (2+), O on C (4+), O on N (3+), O on N (2+), N on K (2+), N on C (3+), N on C (2+), N on O (3+) and N on O (2+) are left out, since each doesn't hold that charge here, and takes electrons from the valence band or from distant atoms. The C vacancy (4−), the C vacancy (3−), the O vacancy (2−), the O vacancy (−), the N vacancy (3−), the N vacancy (2−), interstitial C (2−), interstitial C (−), interstitial O (4−), interstitial O (3−), interstitial N (3−), interstitial N (2−), K on C (3−), K on C (2−), K on O (−), K on N (2−), K on N (−), C on K (−), C on O (4−), C on O (3−), C on N (3−), C on N (2−), O on K (3−), O on K (2−), O on C (2−), O on N (3−), O on N (2−), N on K (4−), N on K (3−), N on C (3−), N on C (2−), N on O (3−) and N on O (2−) are left out, since each doesn't hold that charge here, and gives electrons to the conduction band or to distant atoms. Whether a defect holds a charge was tested only in PBEsol or r²SCAN, so a state that is left out might be held with the Fermi level between r²SCAN's band edge and HSE06's. One of the runs for O on K (3−) gave no usable energy, so a cheaper form may have been missed. A hole or an electron in a wide orbital that is made of a band's own states is taken to move with that band's edge from r²SCAN to HSE06. The formation energies above include that change, which is 0.35 eV for the C vacancy (2+), 0.35 eV for the O vacancy (2+), 0.31 eV for C on O (+, spin 1/2), 0.35 eV for C on N (+), 0.35 eV for O on K (+), 0.62 eV for C on O (2−), 0.31 eV for O on C (−, spin 1/2), 0.62 eV for N on K (2−) and 0.62 eV for N on C (−)."]}, "run_times": {"this_property": ["Our DFT code, r²SCAN single point (22 atoms, 36 k-points): 13 s on 4 vCPUs (Intel Xeon).", "Our DFT code, HSE06 single point with band energies (22 atoms, 75 k-points, bands at 4 k-points): 3.3 min on 16 vCPUs (AMD EPYC).", "Our DFT code, r²SCAN single point with band energies (22 atoms, 75 k-points, bands at 4 k-points): 16 s on 4 vCPUs (Intel Xeon).", "Our DFT code, r²SCAN DFPT Γ-point phonons, permittivity and Born charges with their ground state (22 atoms, 90 k-points, further k-points of its own for the field's response): 1.7 min on 16 vCPUs (AMD EPYC).", "pydefect, finite-size charge corrections, 301 runs: 2 to 4 s each on 4 vCPUs, summing to 12 min.", "Its runs, timed or not, include those on the perfect crystal, and any on an element, but not those behind its hull of competing phases."]}}